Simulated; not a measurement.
{"formula": "Tl3Pm2YSe6", "space_group": "C2/m", "property": "Bader charges", "method": {"name": "r²SCAN+rVV10, with Bader's analysis of the density", "program": "our DFT code", "known_error": "In our tests on ten compounds of lanthanides with 4f in the core, our DFT code's charge on the lanthanide was 0.03 to 0.08 e higher than VASP's, and no other element's differed by more."}, "notes": ["A Bader charge is not an oxidation state: in a salt it's usually smaller, and in an alloy it also counts how the atoms share the space.", "Our own script averages the atoms' charges, and gives any maximum of the density on a bond between two like atoms of a non-metal or metalloid to those atoms.", "The values leave out spin–orbit coupling.", "The remaining notes are on the crystal's structure and ground state.", "Pm is calculated as trivalent, with its 4f electrons held in the core, so their moment and levels are left out. Its PAW file is pslibrary's, regenerated with an added f projector that was set by agreement with VASP.", "The gap in r²SCAN+rVV10 is typically 20 to 30% too narrow, by our tests.", "The ground state's values with spin–orbit coupling are our DFT code's without it, plus the changes that VASP finds in r²SCAN, since our DFT code can't add it with our PAW files that hold 4f electrons in the core."], "values": {"mean_charges_e": {"Tl": 0.57, "Pm": 1.86, "Y": 1.95, "Se": -1.23}, "mean_basin_volumes_Å3": {"Tl": 30.8, "Pm": 19.3, "Y": 15.4, "Se": 34.5}}, "structure": {"cell": {"a": 7.295, "b": 12.632, "c": 8.054, "beta": 107.57}, "sites": [["Tl", "2a", 0, 0, 0], ["Tl", "4g", 0, 0.3318, 0], ["Pm", "4h", 0, 0.1665, 0.5], ["Y", "2d", 0, 0.5, 0.5], ["Se", "4i", 0.2434, 0, 0.7114], ["Se", "8j", 0.2332, 0.3365, 0.7094]], "relaxed_in": "r²SCAN+rVV10", "starting_structure": "a calculated one from the Alexandria database"}, "ground_state": {"method": "r²SCAN+rVV10", "program": "our DFT code", "energy_above_hull_meV_per_atom": 2, "magnetic_order_without_4f_moments": "none"}, "run_times": {"this_property": ["Our DFT code, r²SCAN+rVV10 single point with Bader charges (12 atoms, 108 k-points): 17 s on 16 vCPUs (Intel Xeon)."]}}